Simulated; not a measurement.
{"formula": "Ag2F5", "space_group": "P-1", "property": "relaxed structure and formation energy", "method": {"name": "r²SCAN", "program": "dft", "known_error": "On oxides and halides in our tests, it missed measured formation enthalpies by 0.07 eV per atom and volumes by 1% on average. Its competing phases and elements may have used any of our builds. Put on one zero, their energies agreed within 0.13 meV per atom in nine of ten, but about one magnetic run in fifty ended in another state."}, "notes": ["DFT took every step of the relaxation. No distortion of lower symmetry was looked for, except any that an order of spins or orbitals brings, so the crystal may be unstable against one.", "The hull is built from a list of measured and predicted phases of these elements, in the same method. Most of those were relaxed by a learned potential and then loosely by DFT, which in a few left the potential's cell as it was.", "In our tests the cohesive energies of 22 transition metals missed by 0.4 eV per atom on average, and a compound carries its elements' errors in proportion.", "A label such as Ag1 counts that element's sites, in the structure's order.", "The formation energy is relative to fcc Ag and F₂ molecules.", "Our list of phases has no other structure of this formula, so none was compared.", "r²SCAN can choose the wrong magnetic order, or give one to a crystal that really has none."], "caution": "Some of these results are doubtful; see the notes after them.", "structure": {"cell": {"a": 4.921, "b": 7.373, "c": 11.18, "alpha": 88.7, "beta": 89.26, "gamma": 74.26}, "sites": [["Ag", "1a", 0, 0, 0], ["Ag", "1b", 0, 0, 0.5], ["Ag", "1c", 0, 0.5, 0], ["Ag", "1g", 0, 0.5, 0.5], ["Ag", "2i", 0.456, 0.2214, 0.2483], ["Ag", "2i", 0.4554, 0.7124, 0.233], ["F", "2i", 0.0149, 0.3405, 0.8646], ["F", "2i", 0.1165, 0.3746, 0.3402], ["F", "2i", 0.0693, 0.2232, 0.5766], ["F", "2i", 0.1637, 0.2696, 0.0922], ["F", "2i", 0.2104, 0.9448, 0.8405], ["F", "2i", 0.3446, 0.9502, 0.3156], ["F", "2i", 0.309, 0.8319, 0.5868], ["F", "2i", 0.3881, 0.8545, 0.0811], ["F", "2i", 0.4412, 0.525, 0.8516], ["F", "2i", 0.5301, 0.5723, 0.3804]], "relaxed_in": "r²SCAN", "before_relaxation": {"source": "a calculated one from the Open Quantum Materials Database", "space_group": "P-1", "cell": {"a": 4.605, "b": 7.215, "c": 10.7, "alpha": 89.81, "beta": 89.87, "gamma": 76.4}, "sites": [["Ag", "1a", 0, 0, 0], ["Ag", "1b", 0, 0, 0.5], ["Ag", "1c", 0, 0.5, 0], ["Ag", "1g", 0, 0.5, 0.5], ["Ag", "2i", 0.4387, 0.2231, 0.2539], ["Ag", "2i", 0.4619, 0.7055, 0.2336], ["F", "2i", 0.0097, 0.3375, 0.8511], ["F", "2i", 0.0413, 0.3676, 0.3319], ["F", "2i", 0.1089, 0.2341, 0.5847], ["F", "2i", 0.1642, 0.2557, 0.0901], ["F", "2i", 0.1945, 0.9512, 0.8261], ["F", "2i", 0.3262, 0.9487, 0.3238], ["F", "2i", 0.3556, 0.8216, 0.5721], ["F", "2i", 0.4184, 0.8565, 0.0757], ["F", "2i", 0.4323, 0.5364, 0.8645], ["F", "2i", 0.4798, 0.5521, 0.3854]]}}, "values": {"formation_energy_eV_per_atom": -1.251, "energy_above_hull_meV_per_atom": 0, "cohesive_energy_eV_per_atom": 2.7, "band_gap_eV": 0.43, "gap_is_direct": false, "least_direct_gap_eV": 0.53, "density_g_per_cm3": 5.29, "volume_Å3_per_atom": 13.94, "magnetic_order": "ferrimagnetic", "kind_of_order_is_decided_in_this_method": true, "net_moment_μB_per_formula_unit": 0.0, "dimensions_of_bonding": 3, "is_polar": false, "nearest_neighbours_Å": {"Ag–F": 1.91}, "neighbours": {"Ag1 and Ag4": "6 F (4 at 2.03 to 2.14 and 2 at 2.58 to 2.61 Å) [more F from 2.92 Å]", "Ag2 and Ag6": "6 F (4 at 1.91 to 1.98 and 2 at 2.62 to 2.74 Å) [more F from 3.27 Å]", "Ag3": "6 F (2 at 1.93, 2 at 1.95 and 2 at 2.76 Å) [AgF₄ square, angles 87 to 93°; 2 more F at 3.19 Å]", "Ag5": "6 F at 2.03 to 2.32 Å [AgF₆ octahedron, uneven bonds, angles 77 to 108°]", "F1": "3 Ag (1 at 1.93, 1 at 2.70 and 1 at 2.74 Å)", "F2, F3, F5, F7 and F8": "2 Ag at 1.94 to 2.16 Å (127 to 146° apart)", "F4": "3 Ag (1 at 1.95, 1 at 2.24 and 1 at 2.58 Å, the nearest two 130° apart)", "F6": "3 Ag (1 at 1.94, 1 at 2.32 and 1 at 2.62 Å, the nearest two 124° apart)", "F9": "3 Ag (1 at 1.95, 1 at 2.32 and 1 at 2.76 Å, the nearest two 116° apart)", "F10": "2 Ag at 1.91 and 2.61 Å (126° apart)"}, "shortest_distances_of_other_pairs_Å": {"Ag–Ag": 3.62}, "lowest_mixture_of_other_formulas": [{"formula": "Ag3F8", "space_group": "P2_1/c", "share_of_atoms": 0.786, "formation_energy_eV_per_atom": -1.223, "structure_is_from": "the Materials Project"}, {"formula": "AgF2", "space_group": "Pbca", "share_of_atoms": 0.214, "formation_energy_eV_per_atom": -1.328, "structure_is_from": "the Materials Project"}], "energy_above_that_mixture_meV_per_atom": -5}, "measured": ["Measured at an unlisted temperature: a = 4.999 Å, b = 7.357 Å, c = 11.087 Å, α = 90.05°, β = 89.82° and γ = 73.46° (Fischer and Müller, Zeitschrift für anorganische und allgemeine Chemie, 2002; COD 1509801). The relaxed volume is 0.1% smaller. In the measured cell, the relaxed fractional coordinates put every atom within 0.10 Å of its measured place.", "Measured: volume 13.96 Å³/atom (diffraction)."], "notes_on_the_results": {"notes": ["Through its 6 F, each Ag shares edges with 0 to 2 Ag, and corners with 6 to 9 Ag (Ag–F–Ag 108 to 146°).", "Started from a learned potential's guess instead, DFT ends with 12 of the 28 atoms over 0.15 Å from the places that are given, by up to 0.23 Å for F. That is 46 meV higher for all 28 atoms together, though on another k-mesh.", "Its opposed Ag moments are equal, as in an antiferromagnet, and it counts as ferrimagnetic only because no symmetry relates their sites.", "The band gap is indirect, from Γ to the zone-boundary point k = (0.5, 0.5, 0.5). Both edges of the gap belong to the spin of the positive moments. The least direct gap within one spin lies at the zone-boundary point k = (0.5, 0.5, 0.5). Here k is in the reciprocal axes of the conventional cell.", "Without a U, the gap in r²SCAN of a compound with moments on an open d shell can be several times too narrow."]}, "run_times": {"relaxation_and_ground_state": ["The learned potential PET-MAD, first guess at the structure, which DFT may not use (28 atoms): 16 s on 4 vCPUs (AMD EPYC).", "r²SCAN single point, 28 runs (spin-polarised): from 34 s (28 atoms, 48 k-points, light settings) to 4.3 min (28 atoms, 96 k-points, light settings) on 16 vCPUs (Intel Xeon), summing to 50 min.", "r²SCAN relaxation, 7 runs (spin-polarised): from 12 s (28 atoms, 24 k-points, 2 steps) to 3.6 min (56 atoms, 36 k-points, 9 steps) on 16 vCPUs (Intel Xeon), summing to 10 min.", "r²SCAN single point, 34 runs: from 12 s (28 atoms, 48 k-points, light settings) to 2.0 min (56 atoms, 60 k-points, spin-polarised) on 16 vCPUs, summing to 22 min.", "r²SCAN single point with band energies, 2 runs (28 atoms, 120 k-points, spin-polarised): 60 s (bands at 60 k-points) and 1.7 min (bands at 213 k-points) on 16 vCPUs (Intel Xeon).", "Together these used 23 vCPU-hours."]}}